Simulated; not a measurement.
{"formula": "Y2Pt6Ga", "space_group": "C2/m", "property": "plasma frequency and Fermi velocity", "method": {"name": "r²SCAN", "program": "The DFT code and BoltzTraP2 26.3.1", "known_error": "In our tests on 28 metals, its plasma frequencies missed the measured ones by 13% in the median and were mostly too high, most of all in the magnets Fe and FeSn, at 1.7 and 2.6 times the measured."}, "notes": ["BoltzTraP2 interpolated the bands from 999 irreducible k-points. The sums over the Fermi surface are at 300 K, without spin–orbit coupling. The plasma frequency is Drude's, unscreened. All electrons are taken to have one mean free path λ, which isn't calculated. Correlations that make electrons heavier are left out."], "values": {"plasma_frequency_eV": 3.79, "rms_fermi_velocity_1e5_m_per_s": 4.58, "resistivity_times_mean_free_path_1e-16_ohm_m2": 17.0, "lowest_plasma_frequency_eV": 3.54, "highest_plasma_frequency_eV": 4.09, "resistivity_times_mean_free_path_along_best_axis_1e-16_ohm_m2": 14.9, "resistivity_times_mean_free_path_along_worst_axis_1e-16_ohm_m2": 18.3}, "structure": {"cell": {"a": 9.598, "b": 5.58, "c": 6.252, "beta": 103.93}, "sites": [["Y", "4i", 0.3548, 0, 0.1387], ["Pt", "4i", 0.1203, 0, 0.691], ["Pt", "8j", 0.1342, 0.258, 0.3105], ["Ga", "2a", 0, 0, 0]], "relaxed_in": "r²SCAN", "starting_structure": "a calculated one from the Alexandria database"}, "ground_state": {"method": "r²SCAN", "program": "dft", "energy_above_hull_meV_per_atom": 0, "magnetic_order": "none"}, "notes_on_the_results": {"notes": ["The plasma frequency is 4.09 eV at 15° from the normal to the bc plane, 3.71 along b and 3.54 at 15° from c, with a root mean square of 3.79. On their own k-mesh, these sums have 0.47 states per eV and atom at the Fermi level.", "The resistivity times λ is 14.9 × 10⁻¹⁶ Ω m² at 3° from [101], 18.2 at 20° from c and 18.3 along b, with a harmonic mean of 17.0."]}, "run_times": {"this_property": ["r²SCAN single point with band energies, 5 runs (9 atoms, 294 k-points): from 11 s (bands at 144 k-points) to 24 s (bands at 999 k-points) on 16 vCPUs (AMD EPYC), summing to 87 s.", "BoltzTraP2, band interpolation and Boltzmann transport, 3 runs (9 atoms, 5 bands): from 6 s (144 irreducible k-points) to 10 s (999 irreducible k-points) on 4 vCPUs (AMD EPYC), summing to 23 s.", "Together these used 25 vCPU-minutes."]}}